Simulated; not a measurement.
{"formula": "Y2PtAl3", "space_group": "P6_3/mmc", "property": "Bader charges", "method": {"name": "r²SCAN, with Bader's analysis of the density", "program": "our DFT code", "known_error": "In our tests on over 100 crystals, our DFT code's and VASP's mean charges of an element differed by 0.01 e in the median, and by about 0.3 e at most, in perchlorates, where our DFT code's match a calculation with all the electrons."}, "notes": ["A Bader charge is not an oxidation state: in a salt it's usually smaller, and in an alloy it also counts how the atoms share the space.", "Our own script averages the atoms' charges, and gives any maximum of the density on a bond between two like atoms of a non-metal or metalloid to those atoms.", "Electrons between the atoms, as in an electride, count as an atom's unless the density has a maximum there.", "The values leave out spin–orbit coupling."], "caution": "The crystal's structure or ground state is in some doubt; see the notes after the results.", "structure": {"cell": {"a": 5.531, "c": 8.741}, "sites": [["Y", "4f", "1/3", "2/3", 0.0636], ["Pt", "2a", 0, 0, 0], ["Al", "6h", 0.8338, 0.6676, 0.25]], "relaxed_in": "r²SCAN", "starting_structure": "a calculated one from the Alexandria database"}, "values": {"mean_charges_e": {"Y": 1.48, "Pt": -3.45, "Al": 0.16}, "mean_basin_volumes_Å3": {"Y": 16.2, "Pt": 34.1, "Al": 16.4}}, "ground_state": {"method": "r²SCAN", "program": "our DFT code", "energy_above_hull_meV_per_atom": 47, "magnetic_order": "none", "kind_of_order_is_decided_in_this_method": false}, "notes_on_the_results": {"notes": ["The remaining notes are on the crystal's structure and ground state.", "The magnetic order is undecided, since the lowest states are too close to rank with confidence."]}, "run_times": {"this_property": ["Our DFT code, r²SCAN single point with Bader charges (12 atoms, 486 k-points): 49 s on 4 vCPUs (Intel Xeon)."]}}